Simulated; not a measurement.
{"formula": "CaVSi4O11", "space_group": "Pna2_1", "property": "relaxed structure and formation energy", "method": {"name": "r²SCAN+U (U = 1 eV on V)", "program": "dft", "known_error": "On oxides and halides with a U in our tests, it missed measured formation enthalpies by 0.03 eV per atom and volumes by 1% on average. Its competing phases and elements may have used any of our builds. Put on one zero, their energies agreed within 0.13 meV per atom in nine of ten, but about one magnetic run in fifty ended in another state."}, "notes": ["The hull is built from a list of measured and predicted phases of these elements, in the same method. Most of those were relaxed by a learned potential and then loosely by DFT, which in a few left the potential's cell as it was.", "The energies of the metals with a U, and of O₂, F₂ and Cl₂, each have a shift that is fitted to measured formation enthalpies.", "A label such as Si1 counts that element's sites, in the structure's order.", "The formation energy is relative to fcc Ca, V's fitted energy, diamond Si and O₂'s fitted energy.", "Our list of phases has no other structure of this formula, so none was compared.", "In our tests on six oxides and oxyhalides of Ti or V with one d electron, the gap in r²SCAN with a U was 0.1 to 0.7 eV too narrow in three, but about 0.8 too wide in the three whose measured gaps are only 0.1 to 0.2 eV.", "r²SCAN+U can choose the wrong magnetic order, or give one to a crystal that really has none.", "A U can give moments to a compound with one d electron that really has none, as it does the metal SrVO₃, and VO₂, whose ions really pair."], "caution": "Some of these results are doubtful; see the notes after them.", "structure": {"cell": {"a": 9.527, "b": 12.162, "c": 8.983}, "sites": [["Ca", "4a", 0.2186, 0.0866, 0.0008], ["V", "4a", 0.0284, 0.0131, 0.302], ["Si", "4a", 0.0173, 0.7392, 0.6729], ["Si", "4a", 0.0247, 0.7417, 0.336], ["Si", "4a", 0.2322, 0.3366, 0.6748], ["Si", "4a", 0.2413, 0.3353, 0.3348], ["O", "4a", 0.041, 0.1381, 0.8423], ["O", "4a", 0.0583, 0.6924, 0.5049], ["O", "4a", 0.048, 0.1401, 0.1641], ["O", "4a", 0.0811, 0.3445, 0.7587], ["O", "4a", 0.093, 0.0492, 0.4567], ["O", "4a", 0.094, 0.3461, 0.2437], ["O", "4a", 0.1665, 0.736, 0.7597], ["O", "4a", 0.1757, 0.9499, 0.8307], ["O", "4a", 0.1783, 0.7392, 0.2581], ["O", "4a", 0.1876, 0.9527, 0.1805], ["O", "4a", 0.2025, 0.3019, 0.5042]], "relaxed_in": "r²SCAN+U (U = 1 eV on V)", "before_relaxation": {"source": "a calculated one from the Materials Project", "space_group": "Pna2_1", "cell": {"a": 9.635, "b": 12.431, "c": 9.082}, "sites": [["Ca", "4a", 0.2203, 0.0851, 0], ["V", "4a", 0.0285, 0.0125, 0.2994], ["Si", "4a", 0.0131, 0.7411, 0.6727], ["Si", "4a", 0.0215, 0.7446, 0.3368], ["Si", "4a", 0.2344, 0.3358, 0.6748], ["Si", "4a", 0.2446, 0.3345, 0.335], ["O", "4a", 0.0432, 0.1363, 0.843], ["O", "4a", 0.0503, 0.693, 0.5048], ["O", "4a", 0.0529, 0.1399, 0.1641], ["O", "4a", 0.0808, 0.3393, 0.7526], ["O", "4a", 0.0941, 0.0475, 0.4573], ["O", "4a", 0.0946, 0.3431, 0.2493], ["O", "4a", 0.1643, 0.7385, 0.7546], ["O", "4a", 0.1759, 0.9492, 0.8306], ["O", "4a", 0.1771, 0.7422, 0.2643], ["O", "4a", 0.1901, 0.9524, 0.1803], ["O", "4a", 0.2125, 0.2987, 0.5044]]}}, "values": {"formation_energy_eV_per_atom": -3.031, "energy_above_hull_meV_per_atom": 59, "band_gap_eV": 3.12, "gap_is_direct": true, "least_direct_gap_eV": 3.12, "density_g_per_cm3": 2.42, "volume_Å3_per_atom": 15.31, "magnetic_order": "antiferromagnetic", "kind_of_order_is_decided_in_this_method": false, "net_moment_μB_per_formula_unit": 0.0, "dimensions_of_bonding": 3, "is_polar": true, "nearest_neighbours_Å": {"V–O": 1.58, "Si–O": 1.59, "Ca–O": 2.28}, "neighbours": {"Ca": "7 O (5 at 2.28 to 2.48 and 2 at 3.03 to 3.15 Å) [1 more O at 3.42 Å]", "V": "5 O (1 at 1.58, 2 at 1.99 and 2 at 2.01 Å) [VO₅ square pyramid]", "Si1, Si2, Si3 and Si4": "4 O at 1.59 to 1.66 Å [SiO₄ tetrahedron, angles 102 to 113°]", "O1, O3, O8 and O10": "1 Si at 1.59 to 1.61 Å, 1 V at 1.99 to 2.01 Å (Si–O–V 130 to 135°) and 1 Ca at 2.28 to 2.31 Å", "O2": "2 Si at 1.66 Å (131° apart) and 1 Ca at 2.48 Å", "O4, O6 and O11": "2 Si at 1.61 to 1.63 Å (135 to 142° apart)", "O5": "1 V at 1.58 Å", "O7 and O9": "2 Si at 1.62 to 1.64 Å (131° apart) and 1 Ca at 3.03 to 3.15 Å"}, "shortest_distances_of_other_pairs_Å": {"Si–Si": 2.96, "Ca–V": 3.19, "V–Si": 3.26, "Ca–Si": 3.42}, "lowest_mixture_of_other_formulas": [{"formula": "SiO2", "space_group": "P3_221", "share_of_atoms": 0.529, "formation_energy_eV_per_atom": -3.12, "structure_is_from": "the Materials Project"}, {"formula": "CaVSiO5", "space_group": "C2/c", "share_of_atoms": 0.471, "formation_energy_eV_per_atom": -3.056, "structure_is_from": "the Materials Project"}], "energy_above_that_mixture_meV_per_atom": 59}, "notes_on_the_results": {"notes": ["DFT reaches this structure both by itself and after a learned potential has taken the relaxation's first steps. No distortion of lower symmetry was looked for, except any that an order of spins or orbitals brings, so the crystal may be unstable against one.", "The lowest orders that were compared lie within 1 meV per magnetic atom of each other, so in this method the crystal would order only below about 10 K, if at all, unless other pairs of spins couple more strongly.", "Through its 7 O, Ca shares edges with 2 V and 2 Si, and corners with 6 Si. Through its 5 O, V shares edges with 2 Ca, and corners with 4 Si. Through their 4 O, Si1 and Si2 each share an edge with 1 Ca, and corners with 1 Ca, 1 V and 3 Si (Si–O–Si 131 to 136°). Through their 4 O, Si3 and Si4 each share corners with 2 Ca, 1 V and 3 Si (Si–O–Si 131 to 142°).", "The relaxed crystal is itself among the listed phases, one from the Materials Project, and the Materials Project or the COD lists a sample in its space group.", "The magnetic order is undecided, since the lowest states are too close to rank with confidence.", "The gap depends on the order: in r²SCAN+U and on the same k-points, another state, with a net moment of 1.0 μB per formula unit, has a gap that is 0.07 eV narrower.", "Occupations of the d shells' natural orbitals, out of 1 for each spin, with U = 1 eV on V: V, majority 0.99, 0.38, 0.30 × 2, 0.22 and minority 0.32, 0.24 × 2, 0.21, 0.06.", "The electrons with a U may settle in several states, and this is the lowest that a search found in this cell.", "The band gap is direct, at the zone-boundary point k = (0.5, 0, 0). The valence bands are as high at the zone-boundary point k = (0, 0.5, 0.5), to within 0.01 eV. The conduction bands are as low at the zone-boundary point k = (0.5, 0.5, 0), to within 0.01 eV. Here k is in the reciprocal axes of the conventional cell."]}, "run_times": {"relaxation_and_ground_state": ["The learned potential PET-OMat, first guess at the structure, which DFT may not use (68 atoms): 14 s on 4 vCPUs (Intel Xeon).", "r²SCAN+U single point, 20 runs: from 19 s (68 atoms, 12 k-points, light settings) to 1.8 min (68 atoms, 36 k-points, spin-polarised) on 16 vCPUs (AMD EPYC), summing to 18 min.", "r²SCAN+U search for the lowest filling of the orbitals, 3 runs (68 atoms, 4 k-points, spin-polarised, light settings): 33 s to 2.2 min each on 16 vCPUs (AMD EPYC), summing to 3.8 min.", "r²SCAN+U relaxation, 2 runs (68 atoms, spin-polarised): 64 s (8 k-points, 5 steps) and 1.7 min (12 k-points, 7 steps) on 16 vCPUs (AMD EPYC).", "r²SCAN+U single point with band energies, 2 runs (68 atoms, 36 k-points, spin-polarised): 4.5 min (bands at 46 k-points) and 4.6 min (bands at 62 k-points) on 16 vCPUs (AMD EPYC).", "Together these used 8.9 vCPU-hours."]}}